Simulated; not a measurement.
{"formula": "Ti10GaSb6", "space_group": "P-31m", "property": "relaxed structure and formation energy", "method": {"name": "r²SCAN", "program": "dft", "known_error": "On compounds other than oxides and halides in our tests, it missed measured formation enthalpies by 0.06 eV per atom and volumes by 1.6% on average. Its competing phases and elements may have used any of our builds. Put on one zero, their energies agreed within 0.13 meV per atom in nine of ten, but about one magnetic run in fifty ended in another state."}, "notes": ["A learned potential took the relaxation's first steps, and DFT finished it. No distortion of lower symmetry was looked for, except any that an order of spins or orbitals brings, so the crystal may be unstable against one.", "The values with spin–orbit coupling rest on a further run, with no atom moved. All the others leave it out.", "The hull is built from a list of measured and predicted phases of these elements, in the same method. Most of those were relaxed by a learned potential and then loosely by DFT, which in a few left the potential's cell as it was.", "In our tests the cohesive energies of 22 transition metals missed by 0.4 eV per atom on average, and a compound carries its elements' errors in proportion.", "The states at the Fermi level are averaged over about 0.1 eV.", "A label such as Ti1 counts that element's sites, in the structure's order.", "The formation energy is relative to ω-Ti (lower in r²SCAN than its usual form), α-Ga and rhombohedral Sb.", "Our list of phases has no other structure of this formula, so none was compared."], "values": {"formation_energy_eV_per_atom": -0.589, "energy_above_hull_meV_per_atom": 6, "cohesive_energy_eV_per_atom": 4.41, "band_gap_eV": 0.0, "states_at_fermi_level_per_eV_per_atom": 0.65, "unenhanced_sommerfeld_coefficient_mJ_per_K2_per_mol_of_atoms": 1.54, "density_g_per_cm3": 6.81, "volume_Å3_per_atom": 18.34, "magnetic_order": "none", "formation_energy_with_spin_orbit_eV_per_atom": -0.588, "band_gap_with_spin_orbit_eV": 0.0, "states_at_fermi_level_with_spin_orbit_per_eV_per_atom": 0.66, "dimensions_of_bonding": 3, "is_polar": false, "nearest_neighbours_Å": {"Ti–Ga": 2.56, "Ti–Ti": 2.75, "Ti–Sb": 2.76}, "neighbours": {"Ti1": "8 Ti (2 at 2.75 and 6 at 3.36 Å) and 6 Sb at 2.86 Å", "Ti2": "8 Ti (2 at 2.75 and 6 at 3.30 Å) and 6 Sb at 2.87 Å", "Ti3": "1 Ga at 2.56 Å, 5 Sb at 2.76 to 2.99 Å and 6 Ti (2 at 3.30, 2 at 3.35 and 2 at 3.36 Å)", "Ga": "6 Ti at 2.56 Å [octahedron]", "Sb": "9 Ti at 2.76 to 2.99 Å and 2 Sb at 3.30 and 3.33 Å"}, "shortest_distances_of_other_pairs_Å": {"Ga–Sb": 3.4}, "lowest_mixture_of_other_formulas": [{"formula": "Ti5GaSb3", "space_group": "P6_3/mcm", "share_of_atoms": 0.529, "formation_energy_eV_per_atom": -0.624, "structure_is_from": "OQMD"}, {"formula": "Ti5Sb3", "space_group": "Pnma", "share_of_atoms": 0.471, "formation_energy_eV_per_atom": -0.562, "structure_is_from": "the Materials Project"}], "energy_above_that_mixture_meV_per_atom": 6}, "structure": {"cell": {"a": 8.091, "c": 5.5}, "sites": [["Ti", "2c", "1/3", "2/3", 0], ["Ti", "2d", "1/3", "2/3", 0.5], ["Ti", "6k", 0.2615, 0, 0.2634], ["Ga", "1a", 0, 0, 0], ["Sb", "6k", 0.3855, 0, 0.7521]], "relaxed_in": "r²SCAN", "before_relaxation": {"source": "a calculated one from the Alexandria database", "space_group": "P-31m", "cell": {"a": 8.119, "c": 5.526}, "sites": [["Ti", "2c", "1/3", "2/3", 0], ["Ti", "2d", "1/3", "2/3", 0.5], ["Ti", "6k", 0.262, 0, 0.2647], ["Ga", "1a", 0, 0, 0], ["Sb", "6k", 0.3856, 0, 0.7527]]}}, "notes_on_the_results": {"notes": ["The relaxed crystal is itself among the listed phases, one from Alexandria.", "No lower state came from starting with parallel or opposed spins."]}, "run_times": {"relaxation_and_ground_state": ["The learned potential PET-MAD, first guess at the structure, which DFT may not use (17 atoms): 11 s on 4 vCPUs (AMD EPYC).", "r²SCAN single point, 3 runs (17 atoms): from 14 s (175 k-points, light settings) to 27 s (45 k-points, spin-polarised) on 4 vCPUs (AMD EPYC), summing to 57 s.", "r²SCAN single point, 9 runs: from 9 s (17 atoms, 324 k-points) to 33 s (34 atoms, 100 k-points, spin-polarised, light settings) on 16 vCPUs, summing to 2.9 min.", "r²SCAN relaxation (17 atoms, 175 k-points, 5 steps): 15 s on 16 vCPUs (AMD EPYC).", "r²SCAN single point with band energies (17 atoms, 175 k-points, bands at 95 k-points): 16 s on 16 vCPUs (AMD EPYC).", "r²SCAN single point with density of states (17 atoms, 81 k-points, 648-point k-mesh for the density of states): 13 s on 16 vCPUs (AMD EPYC).", "r²SCAN+SOC single point with density of states (17 atoms, 81 k-points, 648-point k-mesh for the density of states): 47 s on 16 vCPUs (Intel Xeon).", "Together these used 75 vCPU-minutes."]}}